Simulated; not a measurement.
{"formula": "Fe2IrZn", "space_group": "P4/mmm", "property": "optical response and colour of a metal", "method": {"name": "r²SCAN", "program": "dft", "known_error": "In our tests on 21 metals, its reflectance near 633 nm missed the measured one by 4 percentage points in the median, but by 19 to 28 in copper, TiN and AuAl₂, and in an earlier test by 38 in VN."}, "notes": ["The spectrum is that of independent particles, without local fields or spin–orbit coupling. The free electrons' damping isn't calculated, but taken as 0.1 eV. The transitions between bands are smeared by 0.1 eV, and their lifetimes, which would smooth peaks and dips, are left out.", "A reflectance is a flat surface's at normal incidence, and the colour is that of its mirror reflection in daylight. They and ε are means over polarisations. The film is free-standing and has that mean ε, and the sunlight is AM1.5G. The sphere is far smaller than the wavelength, and a value for a range is a mean over photon energy.", "These are the figures of the magnetic order that is given, and can change much with that order. The plasma energy and colour can be far off if the moments are false.", "The lowest plasmon is taken as the first energy at which ε₁ rises through zero with an ε₂ under 2, or under 5 if that zero is sharp. The strongest peak of energy loss can lie far higher. Over 8 eV ε₁ often grazes zero, so the plasmon can be many eV wide, and another zero could have counted. Its energy hasn't been tested against measurement.", "The remaining notes are on the crystal's structure and ground state.", "r²SCAN puts the magnetic metals Cr, Fe and Co too low in energy beside many of their compounds, so one that has been made can seem unstable, most of all where that element is among its competing phases.", "r²SCAN can give a metal moments that are too large, or that the real one lacks, and can choose the wrong order."], "values": {"unscreened_plasma_energy_of_free_electrons_eV": 5.51, "least_unscreened_plasma_energy_over_polarisations_eV": 4.82, "polarisation_of_plasmon_and_onset": "across c", "lowest_plasmon_eV": 16.21, "interband_onset_eV": null, "reflectance_percent": {"450 nm": 57, "550 nm": 62, "633 nm": 66, "650 nm": 66}, "permittivity_at_633_nm": {"ε1": -9.1, "ε2": 29}, "interband_ε2": {"0.5 eV": 39, "0.75 eV": 32, "1 eV": 34, "1.25 eV": 36, "1.5 eV": 33, "2 eV": 27, "3 eV": 14, "5 eV": 7.4}, "plasmonic_quality_−ε1/ε2_at_633_nm": 0.32, "colour_CIELAB": {"L*": 83, "a*": 1, "b*": 5, "C*": 5}, "sunlight_absorbed_by_an_opaque_piece_percent": 36, "daylight_through_a_10_nm_film_percent": 19, "width_of_hyperbolic_range_eV": 0.0, "absorption_of_a_small_sphere_in_water_um2_per_um3": {"400 to 700 nm": 14, "700 to 1350 nm": 3.8}, "mean_interband_ε2_from_800_to_2500_nm": 34}, "structure": {"cell": {"a": 3.665, "c": 3.87}, "sites": [["Fe", "2e", 0, 0.5, 0.5], ["Ir", "1a", 0, 0, 0], ["Zn", "1c", 0.5, 0.5, 0]], "relaxed_in": "r²SCAN", "starting_structure": "a calculated one from the Alexandria database"}, "ground_state": {"method": "r²SCAN", "program": "dft", "energy_above_hull_meV_per_atom": 61, "magnetic_order": "ferromagnetic"}, "notes_on_the_results": {"notes": ["The free electrons' plasma energy is 5.51 eV (5.8 across c and 4.8 along c). The plasmon is given for light polarised across c, where the crystal conducts best. With the transitions between bands, the lowest plasmon lies at 16.21 eV, where that polarisation's ε₁ rises through zero and ε₂, with the free electrons' part, is 1.6.", "Up to 8 eV, the mean ε₂ of the transitions between bands has a local peak of 39 at 1.2 eV. For light polarised across c, the ε₂ of the transitions between bands is already over 1 at 0.3 eV, the lowest energy that is looked at, so no onset is given. A clear window, in which it stays under 1 just above the plasmon, is looked for only where the plasmon lies under 5 eV.", "The absorption of a small sphere of it in water has no strong, clear peak between 0.5 and 5 eV, but rises to 71 μm² per μm³ by 5 eV. The sphere's plasmon needs ε₁ near −3.5 and a small ε₂.", "From 6.58 eV to 8 eV, the highest that is looked at, ε₁ is negative for one polarisation and positive for another, and that is the widest of several such stretches. But to count as hyperbolic it has to be larger in size than ε₂ in both, and no such range is 0.05 eV wide. Within that stretch it comes nearest at 7.58 eV, where ε is −0.85 + 4.8i across c and 0.93 + 5.2i along c."]}, "run_times": {"this_property": ["r²SCAN single point with independent-particle optics (4 atoms, 3,888 k-points, 972-point k-mesh for the optics, 69 bands, k·p interpolation between the k-points, spin-polarised): 96 s on 4 vCPUs (Intel Xeon)."]}}